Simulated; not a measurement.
{"formula": "NiTiO3", "space_group": "R3c", "property": "lattice thermal conductivity", "of": {"temperature_K": 300}, "method": {"name": "the phonons' Boltzmann equation with three-phonon, four-phonon and isotope scattering but none by spins, and wave-like tunnelling between branches, on forces from r²SCAN+U", "program": "The DFT code, phono3py 4.13 and FourPhonon 1.3, with our own scripts for the force constants", "known_error": "In our test of r²SCAN near 300 K on 44 crystals that are bonded in three dimensions, it lay typically 13% above single crystals' measured values and 50% above polycrystals', and one in ten was off by a factor of 2. None of those was a metal or a magnet, or held hydrogen."}, "notes": ["The crystal is taken as perfectly ordered, and any mixing of its elements on one kind of site, as in a solid solution, would usually lower the conductivity, and greatly if their masses differ widely.", "The conductivity is a mean over directions, for the perfect lattice as it is at 0 K, whether or not that survives to this temperature.", "The force constants were fitted to the forces in 142 randomly displaced supercells, with Born charges found by perturbation theory with PBEsol+U, on the crystal as relaxed in that, with a U of 6.2 eV on Ni.", "The forces are those of the antiferromagnetic state that was calculated, at 0 K. Heat that the spins carry is left out, and so is their scattering of phonons. That scattering would lower the lattice's part, above all where the spins are disordered. In our test at 300 K, MnF₂, MnO and MnTe, and NiO and Fe₂O₃ with a U, came out at 0.7 to 1.4 times their measured conductivities, but Cr₂O₃ at 3.4 times.", "The strongest bonds set the cubic forces' share, which says little of a loosely held atom.", "The carriers' medians are weighted by the heat that each mode carries, and that of the free path needn't be the product of the other two. These medians follow whichever modes still carry the heat, so more scattering can raise them.", "Branches are counted from the lowest at each wavevector.", "The phonons' mesh has 1,089 wavevectors, and a listed mode's share of the heat is that of all its equivalent wavevectors together. The modes nearest Γ also stand for the longer waves that the mesh misses, so their shares, and those of the lowest frequencies, depend on the mesh.", "Tunnelling between branches is in the conductivity, and is left out of the shares of the heat and of the medians.", "The grains' walls are taken to scatter every phonon.", "The heat capacity and the diffusivity too are the vibrations' alone.", "Wavevectors q are in the reciprocal axes of the conventional cell.", "The remaining notes are on the crystal's structure and ground state.", "In our tests on oxides of divalent Mn or Ni, the gap in r²SCAN with a U was mostly too narrow, by up to 1.8 eV.", "r²SCAN+U can choose the wrong magnetic order, or give one to a crystal that really has none."], "caution": "The crystal's structure or ground state is in some doubt; see the notes after the results.", "structure": {"cell": {"a": 5.035, "c": 13.815}, "sites": [["Ni", "6a", 0, 0, 0], ["Ti", "6a", 0, 0, 0.2076], ["O", "18b", 0.0374, 0.3465, 0.2683]], "relaxed_in": "r²SCAN+U (U = 2.4 eV on Ni and 1.4 eV on Ti)", "starting_structure": "a calculated one from the Alexandria database"}, "values": {"conductivity_W_per_m_K": 13, "conductivity_by_axis_W_per_m_K": {"a": 13, "b": 13, "c": 13}, "isotopically_pure_conductivity_W_per_m_K": 13, "conductivity_in_100_nm_grains_W_per_m_K": 8.2, "frequency_below_which_heat_is_carried_in_100_nm_grains_cm-1": {"50%": 126, "90%": 264}, "percent_of_heat_by_the_lowest_three_branches_in_100_nm_grains": 71, "lattice_thermal_diffusivity_mm2_per_s": 4.3, "isochoric_heat_capacity_MJ_per_m3_K": 3.1, "heat_carriers": {"median_free_path_nm": 43, "median_speed_km_per_s": 3.9, "median_lifetime_ps": 9.5, "percent_of_heat_capacity_that_carries_half_the_heat": 0.82}, "frequency_below_which_heat_is_carried_cm-1": {"50%": 88, "90%": 238}, "percent_of_heat_by_frequency_cm-1": {"0 to 50": 18, "50 to 100": 36, "100 to 150": 23, "150 to 200": 9, "200 to 250": 6, "250 to 300": 4, "over 300": 4}, "percent_of_heat_by_branch": {"1": 27, "2": 29, "3": 26, "4": 2, "5": 1, "6": 1, "7 to 30": 13}, "modes_that_carry_the_most_heat": [{"branch": 3, "at": "q = (1/11, 0, 0)", "equivalent_wavevectors": 6, "frequency_cm-1": 56, "speed_km_per_s": 8.0, "lifetime_ps": 41, "percent_of_heat": 7.3}, {"branch": 1, "at": "q = (1/11, 0, 0)", "equivalent_wavevectors": 6, "frequency_cm-1": 29, "speed_km_per_s": 4.2, "lifetime_ps": 93, "percent_of_heat": 4.7}, {"branch": 2, "at": "q = (1/11, 0, 1/3)", "equivalent_wavevectors": 6, "frequency_cm-1": 44, "speed_km_per_s": 4.1, "lifetime_ps": 95, "percent_of_heat": 4.6}, {"branch": 3, "at": "q = (0, 0, 1/3)", "equivalent_wavevectors": 2, "frequency_cm-1": 61, "speed_km_per_s": 7.4, "lifetime_ps": 51, "percent_of_heat": 3.6}, {"branch": 1, "at": "q = (0, 1/11, 1/3)", "equivalent_wavevectors": 6, "frequency_cm-1": 44, "speed_km_per_s": 4.1, "lifetime_ps": 70, "percent_of_heat": 3.4}, {"branch": 2, "at": "q = (1/11, 0, 0)", "equivalent_wavevectors": 6, "frequency_cm-1": 31, "speed_km_per_s": 4.4, "lifetime_ps": 41, "percent_of_heat": 2.2}, {"branch": 3, "at": "q = (1/11, 0, 1/3)", "equivalent_wavevectors": 6, "frequency_cm-1": 83, "speed_km_per_s": 7.6, "lifetime_ps": 13, "percent_of_heat": 2.2}, {"branch": 2, "at": "q = (0, 1/11, 1/3)", "equivalent_wavevectors": 6, "frequency_cm-1": 45, "speed_km_per_s": 4.2, "lifetime_ps": 35, "percent_of_heat": 1.8}], "heat_capacity_weighted_anharmonic_linewidth_percent_of_frequency": 1.6, "cubic_forces_at_classical_thermal_displacements_percent_of_harmonic": 15, "four_phonon_percent_of_heat_carrying_phonons_scattering": 4, "tunnelling_percent_of_conductivity": 3}, "ground_state": {"method": "r²SCAN+U", "program": "dft", "energy_above_hull_meV_per_atom": 10, "magnetic_order": "antiferromagnetic"}, "notes_on_the_results": {"notes": ["The conductivity would be 4% higher without four-phonon scattering, and unchanged in the relaxation-time approximation.", "Our own correction for the longest sound waves, which phono3py's mesh samples poorly, gives 13% of the conductivity.", "Tunnelling isn't calculated again for the mean values without four-phonon scattering, with one isotope of each element and in grains, but is held at 0.44 W/(m K).", "By the fitted force constants, the lowest optical mode at Γ is 197 cm⁻¹, moving the atoms mostly along c, with 82% of its kinetic energy on Ni and 16% on Ti; and the lowest mode of the waves that double the cell, at q = (0, 1/2, 1), is 138 cm⁻¹, with 49% of its kinetic energy on Ni, 31% on Ti and 21% on O.", "A separate calculation of its harmonic spectrum, by frozen waves, found no imaginary mode at its own wavevectors.", "The remaining notes are on the crystal's structure and ground state.", "The crystal lies 10 meV per atom above another structure of this formula, a measured one (COD 9007389) in space group R-3."]}, "run_times": {"this_property": ["Drawing of randomly displaced supercells: 2 s on 4 vCPUs (AMD EPYC).", "r²SCAN+U single point, 114 runs (spin-polarised): from 12 s (30 atoms, 18 k-points) to 43 s (50 atoms, 12 k-points) on 16 vCPUs (AMD EPYC), summing to 38 min.", "r²SCAN+U single point, 32 runs (spin-polarised): from 24 s (30 atoms, 9 k-points) to 44 s (40 atoms, 2×2×2 k-mesh) on 4 vCPUs (AMD EPYC), summing to 17 min.", "PBEsol+U single point, 2 runs (10 atoms, spin-polarised): 10 s (108 k-points) and 19 s (432 k-points) on 4 vCPUs (AMD EPYC).", "PBEsol+U relaxation (10 atoms, 108 k-points, spin-polarised, 5 steps): 14 s on 4 vCPUs (AMD EPYC).", "PBEsol+U single point with band energies (10 atoms, 432 k-points, bands at 91 k-points, spin-polarised): 11 s on 16 vCPUs (AMD EPYC).", "PBEsol+U single point with band energies, 2 runs (10 atoms, 432 k-points, spin-polarised): 25 s (bands at 60 k-points) and 26 s (bands at 77 k-points) on 4 vCPUs (AMD EPYC).", "PBEsol+U DFPT permittivity and Born charges with their ground state (10 atoms, 162 k-points, spin-polarised): 2.1 min on 16 vCPUs (AMD EPYC).", "phono3py and FourPhonon, phonon Boltzmann transport with three-phonon scattering and randomly sampled four-phonon processes, after a fit of force constants to given forces (10 atoms, 1,089 three-phonon q-points): 4.8 min on 16 vCPUs (AMD EPYC).", "Together these used 13 vCPU-hours."]}}